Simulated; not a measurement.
{"formula": "Bi2CuIrO8", "space_group": "Cmmm", "property": "lattice thermal conductivity", "of": {"temperature_K": 600}, "method": {"name": "the phonons' Boltzmann equation with three-phonon, four-phonon and isotope scattering but none by electrons or spins, and wave-like tunnelling between branches, on forces from r²SCAN", "program": "The DFT code, phono3py 4.13 and FourPhonon 1.3, with our own scripts for the force constants", "known_error": "In our test on six metals, against the lattice's part in published calculations that have the electrons' scattering, three came within 15% and three were about 2 to 4 times too high, and four carbides and nitrides that we checked for their high values were 4 to 9 times too high."}, "notes": ["The crystal is taken as perfectly ordered, and any mixing of its elements on one kind of site, as in a solid solution, would usually lower the conductivity, and greatly if their masses differ widely.", "The conductivity is a mean over directions, for the perfect lattice as it is at 0 K, whether or not that survives to this temperature.", "The force constants were fitted to the forces in 118 randomly displaced supercells, without the long-range forces of Born charges, which need a gap.", "The forces are those of the ferromagnetic state that was calculated, at 0 K. Heat that the spins carry is left out, and so is their scattering of phonons. That scattering would lower the lattice's part, above all where the spins are disordered.", "In r²SCAN the crystal has no gap, or one of under 0.1 eV. Heat that electrons carry, which is most of a good metal's, is left out, and so is their scattering of phonons. In our test, InAs, InSb and black phosphorus, whose calculated gaps are under 0.1 eV, came within 13% of their measured conductivities. Cu, TiC and θ-TaN came within 15% of the lattice's part in published calculations that have that scattering, but W was 4 times as high. Al was about 2 to 3.5 times as high as published even without it. TiN, HfN, TaC and NbC, which were checked for their high values, were 4 to 9 times as high as published lattice parts.", "The strongest bonds set the cubic forces' share, which says little of a loosely held atom.", "The carriers' medians are weighted by the heat that each mode carries, and that of the free path needn't be the product of the other two. These medians follow whichever modes still carry the heat, so more scattering can raise them.", "Branches are counted from the lowest at each wavevector.", "The phonons' mesh has 686 wavevectors, and a listed mode's share of the heat is that of all its equivalent wavevectors together. The modes nearest Γ also stand for the longer waves that the mesh misses, so their shares, and those of the lowest frequencies, depend on the mesh. The four-phonon rates are sampled at random, so the lifetime and share of a mode that is scattered mostly that way can be far off.", "Tunnelling between branches is in the conductivity, and is left out of the shares of the heat and of the medians.", "The heat capacity and the diffusivity too are the vibrations' alone.", "The supercells' electrons are smeared by 0.2 eV, which weakens any anomaly that comes from the Fermi surface.", "Wavevectors q are in the reciprocal axes of the conventional cell.", "The vibrations are calculated without spin–orbit coupling, which can shift them with such heavy atoms.", "The remaining notes are on the crystal's structure and ground state.", "r²SCAN binds monovalent Cu in oxides too weakly against divalent Cu and the metal, by about 0.1 eV for each Cu atom in our test against measurement. So it makes Cu₂O unstable against CuO and Cu, though the real one is stable.", "Without a U, r²SCAN can turn an insulating oxide or halide with moments into a metal.", "The magnetic orders were compared without spin–orbit coupling, which is strong on Ir, and can change which is lowest.", "r²SCAN can give a metal moments that are too large, or that the real one lacks, and can choose the wrong order."], "caution": "Some of these results are doubtful; see the notes after them.", "structure": {"cell": {"a": 6.575, "b": 6.682, "c": 6.776}, "sites": [["Bi", "4k", 0, 0, 0.2446], ["Cu", "2b", 0.5, 0, 0], ["Ir", "2c", 0.5, 0, 0.5], ["O", "4g", 0.2094, 0, 0], ["O", "4h", 0.2094, 0, 0.5], ["O", "8n", 0, 0.3199, 0.2672]], "relaxed_in": "r²SCAN", "starting_structure": "a calculated one from the Alexandria database"}, "values": {"conductivity_W_per_m_K": 3.1, "conductivity_by_axis_W_per_m_K": {"a": 3.3, "b": 3.2, "c": 2.8}, "isotopically_pure_conductivity_W_per_m_K": 3.1, "conductivity_in_100_nm_grains_W_per_m_K": 2.6, "conductivity_by_axis_within_one_100_nm_grain_W_per_m_K": {"a": 2.7, "b": 2.8, "c": 2.4}, "frequency_below_which_heat_is_carried_in_100_nm_grains_cm-1": {"50%": 67, "90%": 185}, "percent_of_heat_by_the_lowest_three_branches_in_100_nm_grains": 64, "lattice_thermal_diffusivity_mm2_per_s": 0.98, "isochoric_heat_capacity_MJ_per_m3_K": 3.15, "heat_carriers": {"median_free_path_nm": 11, "median_speed_km_per_s": 2.7, "median_lifetime_ps": 3.7, "percent_of_heat_capacity_that_carries_half_the_heat": 1.2}, "frequency_below_which_heat_is_carried_cm-1": {"50%": 59, "90%": 164}, "percent_of_heat_by_frequency_cm-1": {"0 to 50": 43, "50 to 100": 36, "100 to 150": 10, "150 to 200": 4, "200 to 250": 2, "250 to 300": 1, "over 300": 4}, "percent_of_heat_by_branch": {"1": 25, "2": 23, "3": 21, "4": 9, "5": 4, "6": 2, "7 to 36": 16}, "modes_that_carry_the_most_heat": [{"branch": 3, "at": "q = (1/7, 1/7, 0)", "equivalent_wavevectors": 4, "frequency_cm-1": 46, "speed_km_per_s": 4.7, "lifetime_ps": 12, "percent_of_heat": 2.5}, {"branch": 2, "at": "q = (1/7, 0, 0)", "equivalent_wavevectors": 2, "frequency_cm-1": 23, "speed_km_per_s": 3.1, "lifetime_ps": 42, "percent_of_heat": 2.4}, {"branch": 1, "at": "q = (1/7, 0, 0)", "equivalent_wavevectors": 2, "frequency_cm-1": 13, "speed_km_per_s": 1.8, "lifetime_ps": 120, "percent_of_heat": 2.3}, {"branch": 2, "at": "q = (0, 0, 1/7)", "equivalent_wavevectors": 2, "frequency_cm-1": 22, "speed_km_per_s": 3.0, "lifetime_ps": 43, "percent_of_heat": 2.1}, {"branch": 2, "at": "q = (1/7, 1/7, 1/7)", "equivalent_wavevectors": 8, "frequency_cm-1": 41, "speed_km_per_s": 4.3, "lifetime_ps": 6.0, "percent_of_heat": 1.9}, {"branch": 3, "at": "q = (0, 0, 1/7)", "equivalent_wavevectors": 2, "frequency_cm-1": 40, "speed_km_per_s": 5.5, "lifetime_ps": 11, "percent_of_heat": 1.8}, {"branch": 4, "at": "q = (1/7, 1/7, 1/7)", "equivalent_wavevectors": 8, "frequency_cm-1": 60, "speed_km_per_s": 5.0, "lifetime_ps": 4.3, "percent_of_heat": 1.8}, {"branch": 1, "at": "q = (0, 1/7, 1/7)", "equivalent_wavevectors": 4, "frequency_cm-1": 25, "speed_km_per_s": 2.8, "lifetime_ps": 23, "percent_of_heat": 1.7}], "heat_capacity_weighted_anharmonic_linewidth_percent_of_frequency": 6.5, "cubic_forces_at_classical_thermal_displacements_percent_of_harmonic": 22, "four_phonon_percent_of_heat_carrying_phonons_scattering": 21, "tunnelling_percent_of_conductivity": 14}, "ground_state": {"method": "r²SCAN", "program": "dft", "energy_above_hull_meV_per_atom": 90, "magnetic_order": "ferromagnetic"}, "notes_on_the_results": {"notes": ["The conductivity would be 28% higher without four-phonon scattering, and unchanged in the relaxation-time approximation.", "Our own correction for the longest sound waves, which phono3py's mesh samples poorly, gives 10% of the conductivity.", "The grains' walls are taken to scatter every phonon. The conductivity in grains includes 0.45 W/(m K) of tunnelling, which was calculated again with the walls' scattering added to the modes' widths. The values by axis within one grain include tunnelling.", "Tunnelling isn't calculated again for the mean values without four-phonon scattering and with one isotope of each element, but is held at 0.44 W/(m K).", "By the fitted force constants, the lowest optical mode at Γ is 48 cm⁻¹, moving the atoms mostly along a, with 90% of its kinetic energy on Bi; and the lowest mode of the waves that double the cell, at q = (0, 0, 1/2), is 22 cm⁻¹, moving the atoms mostly along b, with 54% of its kinetic energy on Bi, 33% on Ir and 13% on O. Under 40 cm⁻¹ the fit can be off by tens of cm⁻¹, and can hide a weak instability. A mode can be low because its atoms are heavy, so these shares needn't show which atom is held most loosely.", "At 600 K its phonons are strongly damped. Heat then also shifts their frequencies, which is left out, and can change the value by a third or more.", "A separate calculation of its harmonic spectrum, by frozen waves, found no imaginary mode at its own wavevectors.", "The remaining notes are on the crystal's structure and ground state.", "The crystal's relaxation began in space group P-1 with 12 atoms in the primitive cell, and ended within 0.03 Å of the higher symmetry of space group Cmmm."]}, "run_times": {"this_property": ["Drawing of randomly displaced supercells: 2 s on 4 vCPUs (AMD EPYC).", "r²SCAN single point, 122 runs (spin-polarised): from 20 s (36 atoms, 36 k-points) to 3.2 min (60 atoms, 36 k-points) on 16 vCPUs, summing to 2.1 h.", "phono3py and FourPhonon, phonon Boltzmann transport with three-phonon scattering and randomly sampled four-phonon processes, after a fit of force constants to given forces (12 atoms, 686 three-phonon q-points): 4.7 min on 16 vCPUs (AMD EPYC).", "Together these used 35 vCPU-hours."]}}